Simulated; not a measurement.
{"formula": "RhP2", "space_group": "P2_1/c", "property": "vacancy", "of": {"defect": "P vacancy", "site": ["P", "4e", 0.3398, 0.6198, 0.1335], "charge": 0}, "method": {"name": "r²SCAN supercell, relaxed in a fixed cell", "program": "dft", "known_error": "In 25 pure metals the vacancy's energy was 0.3 eV from the measured one on average and up to 1.1 eV off, and five vacancies other than O's in compounds with a gap were 0.2 to 1.1 eV too low; no alloy or metallic compound was checked, and of magnetic compounds only two oxides, whose O vacancies were 0.3 and 0.9 eV too high."}, "notes": ["It is in a supercell of 72 atoms that repeats every 10.9 Å.", "In the compound the chemical potential of P is at most its element's, and wherever it is lower, the vacancy costs less by as much.", "Only the neutral defect was calculated, though in a crystal with a gap a charged one may cost less.", "An element's sites are numbered in the order in which the structure lists them."], "caution": "The crystal's structure or ground state is in some doubt; see the notes after the results.", "values": {"formation_energy_with_its_atom_put_in_its_element_eV": 3.25, "the_same_with_no_atom_moved_eV": 3.51, "element_as": "black P (space group Cmce; measured enthalpies usually start from red P or else from white P, which lies higher)", "change_of_net_moment_muB": 0.8}, "structure": {"cell": {"a": 5.766, "b": 5.81, "c": 5.858, "beta": 112.47}, "sites": [["Rh", "4e", 0.2278, 0.0016, 0.2105], ["P", "4e", 0.1656, 0.1226, 0.813], ["P", "4e", 0.3398, 0.6198, 0.1335]], "relaxed_in": "r²SCAN", "starting_structure": "a calculated one from the Materials Project"}, "ground_state": {"method": "r²SCAN", "program": "dft", "energy_above_hull_meV_per_atom": 0, "magnetic_order": "none"}, "notes_on_the_results": {"notes": ["Of the sites that DFT relaxed, the cheapest is P2.", "Relaxing moves the nearest atoms: 1 P by 0.16 Å inwards; 3 Rh by 0.03 Å outwards on average.", "The crystal's gap in r²SCAN is 0.45 eV, and the vacancy leaves 1.0 electrons in it, about 0.1 eV above the valence band, and 2.0 empty states in it, about 0.3 eV above the valence band.", "A learned potential (PET-OMat) gave DFT its first guesses, and found no other low minimum by pushing the atoms around this vacancy. Also relaxed: P1, 0.20 eV higher (its largest move is Rh's 0.20 Å).", "The remaining notes are on the crystal's structure and ground state.", "In r²SCAN, a gap as narrow as this crystal's is often half the real one, or less."]}, "run_times": {"this_property": ["The learned potential PET-OMat, relaxations of a supercell with a vacancy (71 atoms, 2 defect positions): 54 s on 16 vCPUs (AMD EPYC).", "r²SCAN relaxation in a fixed cell, 5 runs (12 k-points): from 33 s (71 atoms, 5 steps) to 2.3 min (71 atoms, spin-polarised, 7 steps) on 16 vCPUs (AMD EPYC), summing to 6.6 min.", "r²SCAN single point, 8 runs: from 10 s (12 atoms, 288 k-points) to 3.2 min (71 atoms, 48 k-points, spin-polarised) on 16 vCPUs (AMD EPYC), summing to 9.7 min.", "r²SCAN single point (12 atoms, 72 k-points): 8 s on 4 vCPUs (AMD EPYC).", "Together these used 4.6 vCPU-hours.", "Its runs, timed or not, include those on the perfect crystal, but not any shared ones behind its element's energy."]}}